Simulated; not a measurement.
{"formula": "C17H12BrClN2O", "space_group": "P-1", "property": "spin–orbit splittings at the band edges", "method": {"name": "r²SCAN with spin–orbit coupling", "program": "dft", "known_error": "In our tests on 11 semiconductors with no atom heavier than tellurium, r²SCAN's split-off energies were typically 5% under the measured ones (in Carrier and Wei, arXiv:cond-mat/0403409), while its gaps are usually too narrow, and its spin splittings have had only one test against measurement (Sakano et al., arXiv:1205.3005)."}, "notes": ["The bands, and so the gap, were made self-consistent with spin–orbit coupling, with no atom moved.", "The crystal has an inversion, which with time reversal keeps every level twofold, so no band's spins are split.", "Coordinates of k are in the reciprocal axes of the conventional cell.", "The remaining notes are on the crystal's structure and ground state.", "In a crystal of molecules, the gap in r²SCAN+rVV10 was typically 35 to 45% narrower than by G₀W₀ in our tests."], "structure": {"cell": {"a": 6.554, "b": 9.96, "c": 11.943, "alpha": 108.66, "beta": 95.96, "gamma": 94.81}, "sites": [["C", "2i", -0.0052, 0.1999, 0.1147], ["C", "2i", 0.0074, 0.8885, 0.2635], ["C", "2i", 0.0278, 0.8913, 0.5813], ["C", "2i", 0.091, 0.2459, 0.8345], ["C", "2i", 0.1151, 0.0129, 0.6751], ["C", "2i", 0.1138, 0.177, 0.0222], ["C", "2i", 0.1524, 0.7151, 0.9094], ["C", "2i", 0.1851, 0.1309, 0.4501], ["C", "2i", 0.2217, 0.9151, 0.2949], ["C", "2i", 0.2889, 0.0965, 1.0039], ["C", "2i", 0.3114, 0.0364, 0.3881], ["C", "2i", 0.3169, 0.6575, 0.8424], ["C", "2i", 0.3607, 0.6943, 0.7433], ["C", "2i", 0.3671, 0.4541, 0.2826], ["C", "2i", 0.4062, 0.4927, 0.1842], ["C", "2i", 0.4345, 0.563, 0.8767], ["C", "2i", 0.5173, 0.6379, 0.6799], ["H", "2i", 0.0172, 0.1612, 0.1893], ["H", "2i", 0.0375, 0.3403, 0.8194], ["H", "2i", 0.1231, 0.8164, 0.5312], ["H", "2i", 0.2586, 0.2543, 0.8399], ["H", "2i", 0.281, 0.0327, 0.7015], ["H", "2i", 0.2713, 0.7671, 0.7147], ["H", "2i", 0.3193, 0.8404, 0.2464], ["H", "2i", 0.3143, 0.564, 0.1548], ["H", "2i", 0.3285, 0.0473, 0.0727], ["H", "2i", 0.3976, 0.5334, 0.9525], ["H", "2i", 0.4773, 0.0568, 0.4147], ["H", "2i", 0.4524, 0.336, 0.3985], ["O", "2i", 0.3886, 0.0819, 0.9207], ["N", "2i", 0.0359, 0.2484, 0.9502], ["N", "2i", 0.1249, 0.6873, 0.0106], ["Br", "2i", 0.1504, 0.5292, 0.3683], ["Cl", "2i", 0.2969, 0.2776, 0.5713]], "relaxed_in": "r²SCAN+rVV10", "starting_structure": "a measured one from the Crystallography Open Database"}, "values": {"r²SCAN_gap_without_the_coupling_eV": 2.71, "r²SCAN_gap_with_the_coupling_eV": 2.71, "valence_top_at": "Γ", "conduction_bottom_at": "zone-boundary point k = (0, 0.5, 0)", "valence_spin_splitting_meV": 0, "valence_spin_splitting_coefficient_α_eV_Å": 0, "conduction_spin_splitting_meV": 0, "conduction_spin_splitting_coefficient_α_eV_Å": 0}, "ground_state": {"method": "r²SCAN+rVV10", "program": "dft", "energy_above_hull_meV_per_atom": 318, "magnetic_order": "none"}, "notes_on_the_results": {"notes": ["Without the coupling, neither edge is a threefold level that lies clear of the other bands, so no split-off energy is given.", "The remaining notes are on the crystal's structure and ground state.", "Its volume ends 7% smaller than in the measured structure from which it began. The calculation leaves out thermal and zero-point expansion."]}, "run_times": {"this_property": ["r²SCAN single point, 2 runs (68 atoms): 7 s (16 k-points) and 16 s (60 k-points) on 16 vCPUs (AMD EPYC).", "r²SCAN single point with band energies, 2 runs (68 atoms, 16 k-points): 16 s (bands at 36 k-points) and 30 s (bands at 81 k-points) on 16 vCPUs (AMD EPYC).", "r²SCAN+SOC single point with band energies (68 atoms, 16 k-points, with a search for the band edges over many further k-points): 66 s on 16 vCPUs (Intel Xeon).", "Together these used 36 vCPU-minutes."]}}